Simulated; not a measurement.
{"material": "amorphous SiO₂/largely crystalline HfO₂ with an oxide layer of 75% Ga and 25% Ba", "family": "dipole layers between amorphous silica and largely crystalline hafnia", "design": {"dopant": "Ga", "codopant": "Ba", "share": 25}, "added_cations_1e14_per_cm2": {"Ba": 1.81, "Ga": 5.44}, "method": "Learned potentials made this structure. NEP89 quenched the two films, and PET-MAD relaxed them, and then, with every mass set to 25 u, melted the middle of the stack at 5000 K, held it at 3200 K for 4.5 ps, cooled it to 1400 K in 9 ps and then to 100 K, and relaxed it. r²SCAN at 500 eV (PAW, Γ point, dipole correction) then relaxed it for up to 12 steps, towards 0.12 eV/Å. Atoms tagged 0 stayed where the potentials put them, and those tagged 2 moved as one body. The undoped stacks' and crystalline oxides' values were calculated beforehand in the DFT code, with the same PAW files. A threshold shift is the vacuum step of a blank, which is the same stack with a layer of HfO₂, less this stack's.", "check_against_measurements": "This method missed its check: for six elements, differences between mean shifts were 0.32 V off, where 0.25 was allowed and predicting no change gives 0.44. That supports a large change's direction, and not its size. The other quantities are unchecked. No measured shift was compared for Ba. No measured shift was compared for Ga.", "limits": "There is no silicon channel, gate metal or fixed charge, and the layer was put at the interface by hand. The potentials have no explicit long-range electrostatics. PET-MAD's energies favour large dipoles more than r²SCAN's do, so it probably exaggerates differences between layers. The slab's free faces can set its gap. The melt's height is fixed by an assumed volume for each oxide, which the added thickness mostly repeats.", "note": "This is one small glass. Its step scatters from glass to glass by 0.6 to 1.2 V, depending on the layer, so only the mean of many is a prediction. A state's shares are as the DFT code divides it among the atoms, and another division would give other shares.", "zero_of_the_shifts": "The blank only adds HfO₂ to HfO₂, which should shift nothing, yet its vacuum step lies 0.26 ± 0.05 V from that of the stack with no layer, for an unknown cause. So the zero of these shifts is unsure by about that much, and those from the blank were mostly more negative than the measured ones.", "threshold_shift_of_all_cells_V": {"mean": -0.39, "standard_error": 0.079, "cells": 128, "mean_from_the_stack_with_no_layer": -0.126}, "r2SCAN": {"vacuum_step_hafnia_less_silica_eV": -0.716, "slab_gap_eV": 3.733, "highest_filled_state_shares": {"Si": 0.0, "O": 0.95, "Hf": 0.05, "Ga": 0.0, "Ba": 0.0}, "lowest_empty_state_shares": {"Si": 0.04, "O": 0.56, "Hf": 0.03, "Ga": 0.33, "Ba": 0.04}, "threshold_shift_V": 0.095, "largest_force_left_eV_per_angstrom": 0.102, "dopants": {"Ba": {"effective_coordination_number": 5.73, "oxygen_bond_angstrom": 2.811, "share_of_its_oxygens_on_Si": 0.46, "share_of_its_oxygens_on_Hf": 0.77}, "Ga": {"effective_coordination_number": 4.33, "oxygen_bond_angstrom": 1.888, "share_of_its_oxygens_on_Si": 0.72, "share_of_its_oxygens_on_Hf": 0.22}}, "Si_O_Si_bridges": 40, "oxygens_on_one_Si": 16, "O_O_bonds": 0}, "structure_from_the_learned_potentials": {"cell_angstrom": [10.5, 10.5, 29.0], "elements": "Si O O Si Si O O O O Si O O O Si O Si O Si O O O O Si O Si Si Si Si O O Si O O O Si Si Si Si O O O O Si O O O Si O O O O O O O O Si O O O O O O O O O Si O Si O Si O Si O O O Hf O O Hf O Hf Hf Hf O O Hf Hf O Hf O O O Hf O Hf O O O O O Hf Hf O O Hf O Hf O O O O O O Hf Hf O O Hf O O O O O Hf O Hf O O O Hf O Hf O O O Hf Hf O O Hf O O O O Ga O Ga O O O Ga Ba Ga O O O Ga Ga O O O Ba O", "tags": "0111101011101010110111000111001100110100100001010011111111011110001000012122112121212112222112111121222122111121111221221211222222122112121121211111111111111111111", "positions_angstrom": [[6.169, 8.598, 8.498], [0.904, 10.462, 11.474], [9.65, 3.182, 9.643], [10.015, 9.986, 10.848], [8.475, 5.296, 13.142], [3.147, 6.063, 6.738], [3.169, 5.297, 10.993], [7.966, 6.501, 5.995], [5.489, 8.209, 9.936], [8.239, 8.007, 12.123], [9.51, 4.476, 14.092], [3.481, 0.656, 8.158], [7.016, 5.264, 13.813], [1.668, 5.991, 7.428], [6.659, 8.295, 12.417], [1.436, 3.488, 6.129], [1.914, 8.636, 13.85], [5.483, 0.553, 14.946], [7.749, 8.847, 8.689], [2.51, 3.832, 14.727], [4.964, 1.142, 10.183], [1.68, 7.224, 11.641], [9.06, 3.06, 6.475], [9.16, 4.525, 7.119], [2.323, 1.757, 8.346], [10.058, 3.946, 11.008], [4.618, 4.858, 11.607], [1.833, 6.086, 10.475], [2.502, 4.258, 5.116], [5.231, 5.897, 5.338], [8.892, 7.916, 9.335], [8.729, 4.629, 11.686], [0.892, 1.212, 8.867], [1.892, 6.64, 8.908], [5.438, 7.722, 11.478], [8.98, 3.767, 15.454], [6.396, 6.218, 6.482], [2.672, 7.573, 12.892], [6.425, 4.864, 7.419], [9.197, 1.808, 7.508], [8.858, 6.929, 13.202], [5.918, 7.503, 7.338], [6.14, 3.351, 6.842], [2.119, 2.193, 6.793], [5.834, 2.175, 7.912], [2.928, 2.788, 9.44], [3.899, 4.96, 5.766], [4.052, 8.107, 12.212], [10.445, 3.09, 5.534], [4.702, 3.563, 6.093], [3.031, 6.344, 13.917], [4.951, 2.146, 14.746], [0.538, 5.154, 10.57], [0.285, 2.926, 12.006], [5.603, 6.11, 11.501], [4.056, 2.424, 10.566], [5.091, 3.65, 10.642], [9.209, 0.662, 10.045], [7.493, 2.953, 5.96], [4.629, 4.119, 13.07], [8.296, 7.261, 10.692], [10.191, 8.783, 9.755], [9.703, 2.293, 15.709], [9.209, 6.753, 8.326], [0.376, 6.528, 6.508], [5.028, 0.92, 8.576], [9.078, 9.382, 12.065], [9.854, 1.72, 8.991], [5.696, 10.062, 8.076], [9.309, 6.097, 6.878], [1.32, 4.409, 7.489], [3.167, 5.231, 15.156], [7.375, 10.233, 22.066], [7.346, 9.01, 18.218], [2.122, 2.497, 23.832], [5.626, 3.869, 22.356], [7.367, 3.8, 18.364], [0.356, 8.924, 18.233], [3.877, 6.452, 23.459], [2.126, 8.887, 20.17], [2.125, 3.867, 22.359], [5.535, 10.237, 18.425], [9.124, 9.119, 22.359], [7.557, 1.093, 17.848], [5.628, 5.307, 23.883], [7.427, 2.305, 19.705], [0.355, 7.534, 19.741], [7.374, 7.707, 21.875], [0.377, 6.454, 23.459], [0.372, 7.706, 21.875], [9.125, 7.748, 23.832], [5.648, 6.342, 20.164], [2.182, 10.186, 18.515], [5.627, 0.057, 23.882], [2.174, 5.038, 18.393], [0.429, 0.992, 18.093], [7.077, 6.331, 18.024], [9.166, 3.62, 20.206], [2.122, 7.747, 23.834], [0.434, 3.744, 18.301], [2.124, 9.118, 22.36], [7.377, 6.454, 23.458], [3.87, 7.706, 21.876], [9.147, 4.963, 16.493], [0.375, 1.204, 23.457], [0.375, 10.231, 22.069], [0.422, 2.326, 19.751], [4.046, 6.227, 18.208], [3.804, 0.924, 18.219], [2.237, 5.738, 16.383], [0.371, 2.455, 21.873], [2.134, 6.38, 19.905], [2.082, 1.095, 19.996], [9.176, 4.918, 18.528], [7.313, 7.552, 19.716], [9.125, 0.057, 23.882], [3.869, 2.455, 21.873], [5.599, 4.964, 18.688], [0.377, 4.983, 22.069], [2.126, 0.056, 23.883], [2.143, 3.631, 20.197], [5.622, 2.498, 23.828], [9.033, 6.395, 19.908], [3.899, 7.534, 19.755], [2.128, 5.306, 23.884], [3.876, 1.204, 23.457], [9.122, 2.498, 23.828], [3.876, 4.982, 22.069], [5.623, 7.748, 23.83], [9.126, 3.869, 22.357], [1.847, 10.306, 16.23], [7.376, 1.205, 23.455], [3.874, 10.231, 22.069], [9.129, 1.109, 19.899], [3.875, 3.729, 18.282], [5.625, 9.119, 22.358], [3.84, 2.306, 19.731], [7.371, 2.458, 21.872], [5.601, 3.616, 20.243], [9.113, 10.149, 18.491], [9.126, 5.307, 23.882], [9.109, 8.886, 20.173], [7.376, 4.984, 22.067], [7.438, 3.151, 15.418], [7.994, 1.166, 15.984], [7.047, 0.548, 14.536], [5.905, 3.964, 14.577], [4.399, 10.159, 14.147], [1.953, 1.281, 13.948], [5.725, 1.162, 19.829], [1.348, 1.52, 12.203], [6.049, 7.535, 15.92], [2.627, 10.158, 14.554], [4.783, 5.123, 15.579], [5.529, 10.339, 16.408], [3.185, 2.123, 11.92], [0.339, 0.885, 16.23], [3.41, 2.627, 13.763], [5.605, 8.899, 20.157], [9.318, 10.278, 16.291], [3.88, 8.914, 18.223], [0.229, 7.329, 15.817], [0.329, 6.248, 18.158]]}, "structure_after_r2SCAN": {"cell_angstrom": [10.5, 10.5, 29.0], "elements": "Si O O Si Si O O O O Si O O O Si O Si O Si O O O O Si O Si Si Si Si O O Si O O O Si Si Si Si O O O O Si O O O Si O O O O O O O O Si O O O O O O O O O Si O Si O Si O Si O O O Hf O O Hf O Hf Hf Hf O O Hf Hf O Hf O O O Hf O Hf O O O O O Hf Hf O O Hf O Hf O O O O O O Hf Hf O O Hf O O O O O Hf O Hf O O O Hf O Hf O O O Hf Hf O O Hf O O O O Ga O Ga O O O Ga Ba Ga O O O Ga Ga O O O Ba O", "tags": "0111101011101010110111000111001100110100100001010011111111011110001000012122112121212112222112111121222122111121111221221211222222122112121121211111111111111111111", "positions_angstrom": [[6.169, 8.598, 8.498], [0.898, 10.539, 11.471], [9.697, 3.198, 9.627], [10.022, 10.015, 10.848], [8.428, 5.355, 13.078], [3.147, 6.063, 6.738], [3.079, 5.355, 10.995], [7.966, 6.501, 5.995], [5.438, 8.264, 9.909], [8.201, 8.063, 12.098], [9.446, 4.644, 14.115], [3.481, 0.656, 8.158], [6.928, 5.248, 13.588], [1.668, 5.991, 7.428], [6.634, 8.419, 12.35], [1.436, 3.488, 6.129], [1.934, 8.914, 13.846], [5.474, 0.901, 15.026], [7.749, 8.847, 8.689], [2.427, 4.096, 14.823], [4.965, 1.203, 10.175], [1.671, 7.382, 11.621], [9.06, 3.06, 6.475], [9.16, 4.525, 7.119], [2.323, 1.757, 8.346], [10.062, 4.012, 10.981], [4.533, 4.967, 11.603], [1.783, 6.191, 10.496], [2.502, 4.258, 5.116], [5.231, 5.897, 5.338], [8.9, 7.928, 9.331], [8.724, 4.651, 11.653], [0.892, 1.212, 8.867], [1.892, 6.64, 8.908], [5.385, 7.843, 11.469], [8.933, 4.145, 15.564], [6.396, 6.218, 6.482], [2.635, 7.805, 12.878], [6.425, 4.864, 7.419], [9.197, 1.808, 7.508], [8.789, 6.988, 13.171], [5.918, 7.503, 7.338], [6.14, 3.351, 6.842], [2.119, 2.193, 6.793], [5.834, 2.175, 7.912], [2.935, 2.805, 9.42], [3.899, 4.96, 5.766], [4.028, 8.32, 12.207], [10.445, 3.09, 5.534], [4.702, 3.563, 6.093], [2.951, 6.579, 13.905], [4.868, 2.439, 14.77], [0.474, 5.283, 10.579], [0.332, 3.038, 11.99], [5.488, 6.236, 11.489], [4.058, 2.487, 10.569], [5.053, 3.743, 10.676], [9.196, 0.674, 10.038], [7.493, 2.953, 5.96], [4.474, 4.322, 13.091], [8.279, 7.295, 10.68], [10.195, 8.806, 9.753], [9.672, 2.707, 15.883], [9.209, 6.753, 8.326], [0.376, 6.528, 6.508], [5.028, 0.92, 8.576], [9.085, 9.416, 12.058], [9.854, 1.72, 8.991], [5.696, 10.062, 8.076], [9.309, 6.097, 6.878], [1.32, 4.409, 7.489], [3.108, 5.507, 15.172], [7.419, 10.858, 22.138], [7.39, 9.554, 18.346], [2.165, 3.122, 23.903], [5.669, 4.493, 22.428], [7.394, 4.332, 18.433], [0.389, 9.474, 18.328], [3.921, 7.077, 23.531], [2.189, 9.482, 20.238], [2.168, 4.492, 22.43], [5.62, 10.836, 18.555], [9.168, 9.744, 22.43], [7.514, 1.592, 17.968], [5.671, 5.932, 23.954], [7.467, 2.88, 19.8], [0.393, 8.099, 19.814], [7.417, 8.332, 21.946], [0.421, 7.079, 23.531], [0.416, 8.331, 21.946], [9.168, 8.373, 23.904], [5.673, 6.93, 20.234], [2.229, 10.754, 18.592], [5.67, 0.682, 23.953], [2.189, 5.572, 18.463], [0.505, 1.534, 18.147], [7.152, 6.859, 18.127], [9.202, 4.224, 20.265], [2.166, 8.372, 23.906], [0.463, 4.303, 18.36], [2.168, 9.743, 22.432], [7.42, 7.078, 23.53], [3.913, 8.331, 21.947], [9.17, 5.412, 16.513], [0.419, 1.829, 23.528], [0.418, 10.856, 22.14], [0.456, 2.901, 19.816], [4.126, 6.818, 18.223], [3.863, 1.481, 18.326], [2.269, 6.146, 16.407], [0.415, 3.08, 21.944], [2.187, 6.968, 19.931], [2.118, 1.69, 20.067], [9.182, 5.49, 18.577], [7.363, 8.111, 19.807], [9.168, 0.682, 23.954], [3.912, 3.08, 21.944], [5.656, 5.524, 18.775], [0.42, 5.608, 22.141], [2.169, 0.681, 23.954], [2.174, 4.236, 20.254], [5.666, 3.123, 23.899], [9.085, 6.971, 19.975], [3.937, 8.116, 19.827], [2.171, 5.93, 23.955], [3.919, 1.829, 23.529], [9.166, 3.123, 23.9], [3.919, 5.607, 22.14], [5.666, 8.373, 23.902], [9.169, 4.494, 22.428], [1.848, 10.707, 16.281], [7.419, 1.83, 23.527], [3.918, 10.856, 22.14], [9.18, 1.7, 19.946], [3.918, 4.305, 18.366], [5.668, 9.744, 22.429], [3.878, 2.887, 19.816], [7.414, 3.083, 21.943], [5.646, 4.215, 20.325], [9.146, 10.685, 18.587], [9.17, 5.932, 23.954], [9.16, 9.468, 20.266], [7.42, 5.609, 22.138], [7.382, 3.537, 15.603], [7.944, 1.595, 16.088], [7.034, 0.947, 14.614], [5.83, 4.211, 14.613], [4.417, 10.374, 14.324], [1.904, 1.52, 13.947], [5.758, 1.763, 19.96], [1.369, 1.612, 12.162], [5.369, 8.07, 16.243], [2.613, 10.442, 14.606], [4.726, 5.42, 15.555], [5.539, 10.827, 16.533], [3.194, 2.21, 11.928], [0.339, 1.307, 16.302], [3.299, 2.907, 13.783], [5.627, 9.499, 20.235], [9.301, 10.728, 16.408], [3.932, 9.454, 18.259], [0.165, 7.731, 15.85], [0.355, 6.799, 18.21]]}, "run_times": ["melt and quench of 2 cells with the learned potential PET-MAD, 64 runs (163 atoms): 2,168 to 7,586 s each on 4 vCPUs (AMD EPYC, Intel Xeon).", "r²SCAN relaxation, 128 runs (163 atoms): 116 to 710 s each on 16 vCPUs (AMD EPYC, Intel Xeon).", "HSE06 single point, 4 runs (163 atoms): 454 to 679 s each on 16 vCPUs (AMD EPYC)."]}